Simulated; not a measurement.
{"formula": "MgAl2(PO4)3", "space_group": "Cc", "property": "Bader charges", "method": {"name": "r²SCAN, with Bader's analysis of the density", "program": "our DFT code", "known_error": "In our tests on over 100 crystals, our DFT code's and VASP's mean charges of an element differed by 0.01 e in the median, and by about 0.3 e at most, in perchlorates, where our DFT code's match a calculation with all the electrons."}, "notes": ["Sites are numbered by element in the order of the structure's list, and are given only where an element's atoms differ by 0.05 e or more.", "A Bader charge is not an oxidation state: in a salt it's usually smaller, and in an alloy it also counts how the atoms share the space.", "Our own script averages the atoms' charges, and gives any maximum of the density on a bond between two like atoms of a non-metal or metalloid to those atoms.", "Electrons between the atoms, as in an electride, count as an atom's unless the density has a maximum there.", "The remaining notes are on the crystal's structure and ground state.", "r²SCAN can give a metal moments that are too large, or that the real one lacks, and can choose the wrong order."], "caution": "The crystal's structure or ground state is in some doubt; see the notes after the results.", "structure": {"cell": {"a": 13.205, "b": 12.826, "c": 8.926, "beta": 91.2}, "sites": [["Mg", "4a", -0.0016, 0.1245, -0.0069], ["Al", "4a", 0.1228, 0.4876, 0.7376], ["Al", "4a", 0.2625, 0.1258, 0.4828], ["P", "4a", 0.0016, 0.3788, -0.0028], ["P", "4a", 0.1451, 0.0174, 0.7383], ["P", "4a", 0.2475, 0.376, 0.4782], ["O", "4a", 0.0157, 0.2671, 0.0462], ["O", "4a", 0.0306, 0.4536, 0.1246], ["O", "4a", 0.0703, 0.0351, 0.1314], ["O", "4a", 0.065, 0.4021, 0.8598], ["O", "4a", 0.0827, 0.0977, 0.8218], ["O", "4a", 0.1881, 0.4192, 0.3427], ["O", "4a", 0.1925, 0.0626, 0.3441], ["O", "4a", 0.204, 0.4191, 0.6233], ["O", "4a", 0.2299, 0.0713, 0.6541], ["O", "4a", 0.2337, 0.2572, 0.4787], ["O", "4a", 0.3582, 0.4034, 0.4681], ["O", "4a", 0.3898, 0.1027, 0.4542]], "relaxed_in": "r²SCAN", "starting_structure": "a calculated one from the Alexandria database"}, "values": {"mean_charges_e": {"Mg": 1.78, "Al": 2.61, "P": 3.94, "O": -1.57}, "charges_of_unlike_sites_e": {"O1": -1.53, "O2": -1.63, "O3": -1.41, "O4": -1.63, "O5": -1.39, "O6": -1.62, "O7": -1.61, "O8": -1.63, "O9": -1.6, "O10": -1.61, "O11": -1.55, "O12": -1.6}, "mean_basin_volumes_Å3": {"Mg": 5.2, "Al": 3.5, "P": 2.7, "O": 18.9}}, "ground_state": {"method": "r²SCAN", "program": "our DFT code", "energy_above_hull_meV_per_atom": 122, "magnetic_order": "ferromagnetic", "kind_of_order_is_decided_in_this_method": false}, "notes_on_the_results": {"notes": ["The basins leave out 34% of the cell, where the density is under 0.001 electrons per bohr³.", "The remaining notes are on the crystal's structure and ground state.", "The magnetic order is undecided, since the lowest states are too close to rank with confidence.", "The ground state's Fermi level lies about 0.3 eV below a gap of about 5.9 eV, with 2 holes between them for every 36 atoms. The crystal's carriers and moments are those of holes in its anions' p bands. A functional without exact exchange spreads such holes too far, and so can a hybrid on the same symmetric structure. A real crystal would probably trap them, on single anions or in bonds between two, and not be a magnetic metal."]}, "run_times": {"this_property": ["Our DFT code, r²SCAN single point with Bader charges (36 atoms, 128 k-points, spin-polarised): 3.1 min on 16 vCPUs (AMD EPYC)."]}}